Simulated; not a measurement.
{"formula": "Sr2Pd2Ge", "space_group": "Fdd2", "property": "surface energy and work function", "of": {"face": "(1 0 0)", "terminations": ["Ge, with Sr at 0.86 Å beneath it as cut", "SrPd, with SrPd at 0.78 Å and Ge at 1.69 Å beneath it as cut"]}, "method": {"name": "r²SCAN on a slab", "program": "dft", "known_error": "In our r²SCAN tests, work functions were 0.2 eV too low on average and up to 0.7 (37 faces of 16 crystals), and five elements' mean surface energies within 21% of measurement; compounds' are untested."}, "notes": ["The surface stress is rough: in our test on one face of a metal, it went from 0.8 to 1.9 N/m with the mesh and the thickness.", "The slab's two sides differ, so its energy and stress are their means, and any pair of numbers is in the order of the terminations.", "The slab is bare and stoichiometric. A learned potential (PET-OMat) chose its cut and starting positions, from which r²SCAN relaxed it, with its middle held. A reconstruction may have been missed, and no other thickness was tried."], "structure": {"cell": {"a": 10.353, "b": 15.76, "c": 5.863}, "sites": [["Sr", "16b", 0.0834, 0.2025, 0], ["Pd", "16b", 0.0911, 0.1268, 0.4974], ["Ge", "8a", 0, 0, 0.2716]], "relaxed_in": "r²SCAN", "starting_structure": "a calculated one, made by putting other elements into a structure from the Materials Project or the Crystallography Open Database and relaxing it with the learned potential PET-OMat", "slab": {"atoms": 30, "thickness_A": 15.5, "surface_cell": {"a": 5.86, "b": 8.41, "gamma": 110.4}}}, "values": {"mean_surface_energy_J_per_m2": 0.86, "work_function_eV": [3.15, 2.71], "mean_tensile_surface_stress_averaged_over_directions_N_per_m": 0.9, "outer_atoms_move_out_from_slab_middle_A": [{"Ge": -0.39}, {"Pd": -0.28, "Sr": 0.19}]}, "ground_state": {"method": "r²SCAN", "program": "dft", "energy_above_hull_meV_per_atom": 0, "magnetic_order": "none"}, "notes_on_the_results": {"notes": ["The cut breaks 13.0 Sr–Ge (3.38 to 3.67 Å), 13.0 Sr–Pd (3.16 to 3.30 Å), 10.8 Sr–Sr (3.72 to 3.85 Å), 4.3 Pd–Ge (2.55 to 2.58 Å) and 4.3 Pd–Pd (2.98 Å) bonds per nm², for the two new faces together.", "Another cut of this face gives 0.85 J/m², as the mean of its two sides.", "Another cut of this face gives 0.85 J/m²."]}, "run_times": {"this_property": ["The learned potential PET-OMat, first guess at the structure, which DFT may not use (10 atoms): 7 s on 4 vCPUs (AMD EPYC).", "The learned potential PET-OMat, screening and relaxations of candidate slabs, 3 runs (at most 112 atoms): from 40 s (1 face) to 2.7 min (13 faces) on 16 vCPUs, summing to 4.1 min.", "r²SCAN relaxation in a fixed cell, 2 runs (cell with vacuum): 7 s (30 atoms, 35 k-points, 5 steps) and 12 s (60 atoms, 20 k-points, 6 steps) on one H100 GPU.", "r²SCAN relaxation in a fixed cell, 5 runs (cell with vacuum, 5 steps): from 90 s (20 atoms, 49 k-points) to 6.3 min (60 atoms, 20 k-points) on 16 vCPUs (Intel Xeon), summing to 18 min.", "r²SCAN single point, 13 runs: from 41 s (10 atoms, 980 k-points) to 5.8 min (60 atoms, 40 k-points, cell with vacuum) on 16 vCPUs, summing to 34 min.", "r²SCAN single point (10 atoms, 910 k-points): 3.0 min on 4 vCPUs (AMD EPYC 9R45).", "Together these used 15 vCPU-hours and 19 s of an H100.", "These runs were for 7 cuts of its faces together."]}}